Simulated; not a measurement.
{"material": "amorphous Ga₀.₆Ge₀.₄O₁.₇ on GaN", "family": "amorphous insulators on GaN and silicon carbide", "design": {"channel": "GaN", "host": "Ga", "guest": "Ge", "share": 0.4, "nitrogen": 0}, "what": "band alignment of amorphous Ga₀.₆Ge₀.₄O₁.₇ on GaN(0001)", "method": "The line-up is the mean of 10 stacks in r²SCAN, and the insulator's edges are the median of 6 vibrating cells in dielectric-dependent PBE0. All were quenched with the learned potential PET-MAD. The channel's edges are HSE06's, with spin–orbit coupling. The code is our DFT code, but for the channel's lattice and spin–orbit shift and the permittivity, which are VASP's. The interfaces are abrupt, with no interlayer. A stack has a gap if r²SCAN gives it over 0.3 eV at its one k-point. The others are averaged in, and the barriers are unsound if they are the majority. The optical permittivity is from r²SCAN in VASP.", "check_against_measurements": {"summary": "Barriers for holes were compared with 18 photoemission values from three groups, mostly of simple oxides on GaN. A change of insulator within one group's values was 0.63 eV off, against 1.03 eV for predicting no change, but among the metal oxides alone it was hardly better than predicting no change. Barriers for electrons failed the same check (1.6 eV off, no better than no change), and oxynitrides, the interface's own dipole and the other properties are unchecked.", "properties": {"barrier for holes": {"bar": "missed, with an error in a change of 0.63 eV, where 0.5 was allowed and predicting no change gives 1.03", "least_change_taken_as_resolved": "0.65 eV"}}, "failed": {"barrier for electrons": "an error in a change of 1.63 eV, against a bar of 0.50 and 1.60 for predicting no change"}}, "known_limit": "Against 12 measured cases on GaN and SiC, ten of this method's conduction edges were within about 0.8 eV, as often high as low. MgO's was about 3 eV too low, and that of an oxide of Al and Ti 1.5 eV too high. So a change in the barrier for electrons between insulators was no better than predicting none.", "caveats": ["By our own rule, a cell is partly crystallised if its cations' strongest Bragg peak is over half a perfect crystal's. Glassy ones have 0.15 to 0.4 of it, and some lie between.", "The hybrid's gaps of these glasses can miss those of real films by about 2 eV either way. Silica's is 9.9 eV against a measured 8.9 (Afanas'ev and Stesmans, 2000), and MgO's barriers on GaN are 2.3 eV for holes and 0.1 for electrons, against a measured 1.2 and 2.8 (Supardan and colleagues, 2019)."], "against_photoemission": "This very pair wasn't compared. In the check's Ga₂O₃ on GaN, the insulator's conduction edge over the channel's valence edge is 0.38 eV below one group's measured value, and the barrier for holes is within 0.1 eV of one group's measured value. This design may miss by another amount.", "percent_of_stacks_with_a_gap": 100.0, "channel_gap_ev": 3.154, "values": {"electron_barrier_ev": 0.851, "hole_barrier_ev": 1.673, "insulator_gap_ev": 5.678, "density_g_cm3": 4.129, "optical_permittivity": 2.876}, "standard_errors_of_sampling": {"electron_barrier_ev": 0.106, "hole_barrier_ev": 0.125, "insulator_gap_ev": 0.07, "density_g_cm3": 0.045, "optical_permittivity": 0.018}, "partly_crystallised_but_counted_with_the_rest": {"stacks": "0 of 10", "cells_of_the_glass": "0 of 6"}, "definitions": "The barrier for holes is the channel's valence edge less the insulator's, and that for electrons is the insulator's conduction edge less the channel's. By our own rule, the glass's valence edge passes over one filled level for every 20 anions, which in oxides usually puts it 0.2 to 0.7 eV under the highest, and with nitrogen can put it further. Its conduction edge passes over up to as many empty levels that are spread over fewer than ten atoms.", "run_times": ["r²SCAN and HSE06 on the channel's crystal in our DFT code (4 atoms): 11 s on 16 vCPUs (Intel Xeon).", "melt, quench and vibrations of the glass with PET-MAD, 6 runs (116 atoms): 2,116 to 2,447 s each on 4 vCPUs (AMD EPYC).", "r²SCAN relaxation of the glass in our DFT code, 6 runs (116 atoms): 174 to 456 s each on 16 vCPUs (AMD EPYC, Intel Xeon).", "levels of the glass in our DFT code, once with HSE06 and twice with dielectric-dependent PBE0, 6 runs (116 atoms): 401 to 1,393 s each on 16 vCPUs (AMD EPYC).", "melt and quench of the insulator on the channel with PET-MAD, 10 runs (304 atoms): 1,415 to 4,714 s each on 16 vCPUs (AMD EPYC).", "r²SCAN relaxation of the stack in our DFT code, 10 runs (394 atoms): 307 to 777 s each on 16 vCPUs (AMD EPYC, Intel Xeon)."]}